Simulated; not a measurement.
{"formula": "Sr(NO2)2·H2O", "space_group": "P2_1", "property": "surface energy and band edges", "of": {"face": "(0 1 0)", "terminations": ["O, with NH at 0.31 Å beneath it as cut", "O, with SrO at 0.17 Å and N at 0.31 Å beneath it as cut"]}, "method": {"name": "r²SCAN on a slab", "program": "dft"}, "notes": ["The slab's two sides differ, so its energy and stress are their means, and any pair of numbers is in the order of the terminations.", "The slab is bare and stoichiometric. A learned potential (PET-OMat) chose its cut.", "The remaining notes are on the crystal's structure and ground state.", "The gap in r²SCAN is typically 20 to 30% too narrow, by our tests."], "caution": "Some of these results are doubtful; see the notes after them.", "values": {"mean_surface_energy_J_per_m2": null, "ionisation_energy_eV": null, "electron_affinity_eV": null}, "structure": {"cell": {"a": 4.488, "b": 8.905, "c": 12.54, "beta": 99.05}, "sites": [["Sr", "2a", 0.0706, 0, 0.4301], ["Sr", "2a", 0.1216, 0.7769, 0.0786], ["N", "2a", -0.0054, 0.6831, 0.8099], ["N", "2a", 0.422, 0.3786, 0.7653], ["N", "2a", 0.4719, 0.0145, 0.0027], ["N", "2a", 0.4735, 0.7614, 0.4828], ["H", "2a", 0.0896, 0.5695, 0.2823], ["H", "2a", 0.151, 0.8845, 0.672], ["H", "2a", 0.1525, 0.4698, 0.1905], ["H", "2a", 0.3999, 0.0093, 0.6843], ["O", "2a", 0.0017, 0.7113, 0.7122], ["O", "2a", 0.0293, 0.7962, 0.8705], ["O", "2a", 0.1455, 0.3467, 0.7573], ["O", "2a", 0.205, 0.9815, 0.6427], ["O", "2a", 0.2251, 0.5622, 0.2286], ["O", "2a", 0.246, 0.2766, 0.5094], ["O", "2a", 0.2526, 0.4932, 0.9955], ["O", "2a", 0.3797, 0.1393, 0.9633], ["O", "2a", 0.3914, 0.6323, 0.5054], ["O", "2a", 0.4873, 0.4603, 0.6919]], "relaxed_in": "r²SCAN", "starting_structure": "a calculated one from the Materials Project", "slab": {"atoms": 120, "thickness_A": 26.7, "surface_cell": {"a": 4.49, "b": 12.54, "gamma": 81.0}}}, "ground_state": {"method": "r²SCAN", "program": "dft", "energy_above_hull_meV_per_atom": 103, "magnetic_order": "none"}, "notes_on_the_results": {"notes": ["As cut, the slab has an electric field inside, from a polar cut or from charge that passes between its sides, and it wasn't relaxed. Another termination of this face needn't have one. Such a field tilts a slab's levels, and makes its energy depend on its thickness. So its figures are unreliable, and none is given as a value.", "The cut breaks 5.4 Sr–N (2.75 to 2.89 Å) and 5.4 Sr–O (2.61 to 2.63 Å) bonds per nm², besides 3.6 H···O (1.79 to 1.86 Å) hydrogen bonds, for the two new faces together."], "on_the_method": {"known_error": "None applies, since it gives no value."}}, "run_times": {"this_property": ["The learned potential PET-OMat, first guess at the structure, which DFT may not use (40 atoms): 22 s on 4 vCPUs (AMD EPYC).", "The learned potential PET-OMat, screening and relaxations of candidate slabs, 5 runs (at most 128 atoms): from 3.2 min (1 face) to 23 min (13 faces) on 16 vCPUs, summing to 43 min.", "r²SCAN relaxation in a fixed cell, 5 runs (cell with vacuum): from 37 s (40 atoms, 8 k-points, 14 steps) to 3.5 min (200 atoms, 4 k-points, 8 steps) on 16 vCPUs, summing to 9.9 min.", "r²SCAN single point, 12 runs: from 8 s (40 atoms, 30 k-points) to 1.9 min (200 atoms, 6 k-points, cell with vacuum) on 16 vCPUs (AMD EPYC), summing to 9.2 min.", "r²SCAN single point with band energies, 2 runs (200 atoms, 6 k-points, bands at 14 k-points, cell with vacuum): 3.4 to 4.1 min each on 16 vCPUs (AMD EPYC).", "r²SCAN single point with band energies, 2 runs (40 atoms, 20 k-points, bands at 1 k-point): 31 s each on 4 vCPUs (AMD EPYC).", "HSE06 single point with band energies (40 atoms, 20 k-points, bands at 2 k-points): 61 s on 16 vCPUs (AMD EPYC).", "HSE06 single point (120 atoms, 2 k-points, cell with vacuum): 1.9 min on 16 vCPUs (AMD EPYC).", "Together these used 19 vCPU-hours.", "These runs were for 5 cuts of its faces together."]}}